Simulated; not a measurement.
{"formula": "ThO2", "space_group": "Fm-3m", "property": "a structure, formation energy and energy above competing phases from up to four learned potentials", "method": {"name": "a look by learned potentials, starting from the crystal as relaxed in r²SCAN", "program": "UPET 0.3.1; MACE 0.3.16; ASE 3.30", "run_in": "the learned potential PET-MAD", "as_run": ["Learned potentials relaxed the crystal again, with its symmetry kept, so the structure and all values here come from their relaxations and not from DFT's. They give no moments and no gap. This is PET-MAD's structure."], "in_general": "Up to four learned potentials, and not DFT, relax the crystal, its elements and its likeliest competing phases: PET-MAD 1.6 and PET-OMATPES, which learned r²SCAN, and PET-OMat and MACE-MPA-0, which learned PBE. The first that suits it gives the values. None has dispersion or tells magnetic orders apart. For nine in ten dense, nonmagnetic crystals, volume was within 1% of r²SCAN's, and energy above competing phases within 25 meV per atom. ASE relaxes each structure, and our own scripts compare their energies. A gas is taken as a solid, with a fixed correction to r²SCAN's gas in the potentials that learned that functional."}, "notes": ["potential | learned from | space group | volume (Å³ per atom) | formation energy (eV per atom) | height above the lowest mixture (meV per atom)", "Fixed settings of the potentials' relaxations of a crystal and its competing phases, unless a run says otherwise: BFGS moves the atoms and the cell together, in steps of up to 0.15 Å, until the forces are under 0.003 eV/Å or ten energies in a row lie within 0.04 meV per atom. It stops after 300 steps, or fewer in a cell of over 20 atoms, and has then settled only if its energy moved by under 2 meV per atom in the last fifth of those steps."], "values": {"volume_in_a_learned_potential_at_its_own_relaxed_structure_in_Å³_per_atom": 14.66, "formation_energy_in_a_learned_potential_at_its_own_relaxed_structures_in_eV_per_atom": -4.162, "energy_above_competing_phases_in_a_learned_potential_at_its_own_relaxed_structures_in_meV_per_atom": -333}, "structure": {"cell": {"a": 5.602}, "sites": [["Th", "4a", 0, 0, 0], ["O", "8c", 0.25, 0.25, 0.25]], "relaxed_in": "r²SCAN", "starting_structure": "a measured one from the Crystallography Open Database"}, "notes_on_the_results": {"notes": ["Learned potentials relaxed the crystal again, with its symmetry kept, so the structure and all values here come from their relaxations and not from DFT's. They give no moments and no gap. This is PET-MAD's structure.", "Relaxed ThO₂: space group Fm-3m, 3 atoms in the primitive cell, 14.66 Å³ per atom, 9.97 g/cm³", "{\"group\": \"Fm-3m\", \"cell\": {\"a\": 5.603}, \"sites\": [[\"Th\", \"4a\", 0, 0, 0], [\"O\", \"8c\", 0.25, 0.25, 0.25]]}", "Neighbours: Th has 8 O at 2.43 Å [ThO₈ cube]. O has 4 Th at 2.43 Å. The shortest Th–Th distance is 3.96 Å.", "PET-MAD | r²SCAN | Fm-3m | 14.66 | −4.162 | −333", "PET-OMATPES | r²SCAN | Fm-3m | 14.64 | −4.203 | −342", "PET-OMat | PBE | Fm-3m | 14.78 | −3.897 | −350", "MACE-MPA-0 | PBE | Fm-3m | 14.74 | −3.828 | −323", "Each potential's energies are on its own scale. It relaxed the elements too, and the listed phases that were likeliest to compete: 2 compounds of other formulas. In PET-MAD the energy above these competing phases is −333 meV per atom, which is the height above the mixture.", "In PET-MAD, PET-OMATPES and PET-OMat, the lowest mixture is 95% Th₁₃O₂₄ (structure by analogy, space group P1) and 5% elemental O (based on a solid in space group C2/m), by atoms. In MACE-MPA-0, it is 95% Th₁₃O₂₄ (structure by analogy, space group P1) and 5% elemental O (based on a solid in space group Cmmm, relaxed from C2/m), by atoms.", "Relaxing the crystal took 2 steps in PET-MAD, 2 steps in PET-OMATPES (from PET-MAD's result), 2 steps in PET-OMat and 2 steps in MACE-MPA-0."]}, "run_times": {"this_calculation": ["The learned potentials MACE-MPA-0, PET-MAD, PET-OMat and PET-OMATPES, relaxation in each, 7 runs: from 15 s (3 atoms) to 48 s (8 atoms) on 4 vCPUs, summing to 3.4 min."]}}